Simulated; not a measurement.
{"film": "amorphous In–Ga oxide (In:Ga = 2:1)", "defect": "an oxygen vacancy", "method": "Plane-wave PAW DFT in VASP 6.6.1, with the potentials In_d, Ga_d_GW, Zn, O and H, at 450 eV, in a periodic amorphous cell of about 72 metal atoms, made self-consistent at the one k-point (¼, ¼, ¼). Each run begins with a rough one in PBEsol, which in a charged cell gives a BRMIX warning, as it starts from neutral atoms. Every run is a single point at a structure that r²SCAN relaxed in our DFT code, in a cell that a learned potential had quenched. A defect's structure is a minimum from a search about one site. It needn't be the lowest there, nor its charge the stable one. The cell has one defect for about 100 O, and a uniform background cancels any charge. Its O are matched to the perfect film's by the least movement, which also names any vacant site, and a distance from the defect is from the nearest of that site and its H. r²SCAN and LAK are meta-GGAs, and HSE06 is a screened hybrid. A quadrupole coupling, as NMR sees it, is C_Q = eQV_zz/h, where V_zz is the largest principal value in size of the electric field gradient at the nucleus, with the atoms at rest and no spin. η is that tensor's asymmetry, from 0 to 1, and near 1 the sign of C_Q means little. Q is 2.85783 for ²H, −25.58 for ¹⁷O, 772 for ¹¹⁵In, 107 for ⁷¹Ga and 122 for ⁶⁷Zn, in mb (Pyykkö, Mol. Phys. 116, 1328, 2018), the last good to 8%. The cores are frozen, so their polarisation is left out. The atoms described are any H, any hydroxyl's O, the nearest metal to any H on metal and, where electrons are trapped, the nearby metal or pair of metals whose spheres gain most s electrons in r²SCAN. Beside an H, those must also match the metals that hold the electrons in our DFT code. If that leaves no O or no metal, the most changed one is added, which is that within 4 Å whose 1s level the defect moves most, up or down. In, Ga and Zn count as bonded to O within 2.65, 2.35 and 2.5 Å, and to H within 2.45, 2.2 and 2.25, and H to O within 1.3.", "film's_making": "The film is modelled by 8 cubic, periodic and stoichiometric cells of 180 atoms, with no surface and no hydrogen of their own. A learned potential cooled each from a melt, at 10 K/ps from 1,900 to 700 K, at no pressure. r²SCAN relaxed the cells to zero pressure, though a cube keeps a shear stress of about 1 GPa, and aged them: it put a vacancy (neutral, and +2) or a proton at each O, or a hydride beside each metal atom, relaxed, undid that and relaxed again, and kept any form that was over 0.04 eV lower with no O–O or metal–metal bond. A wider search can still find lower ones. A sputtered or ALD film isn't made so, and its structure may differ.", "known_errors": "Against PySCF's r²SCAN with all electrons in 11 small molecules, the gradients at In, Ga and Zn were on average 10 to 12% too small with the usual potentials, and 2 to 4% with semicore ones, which free the next s and p shells. With either they were about 4% too small at O, and 3% too large at H. In four cells of amorphous InGaZnO₄, semicore potentials raised In's by 10%, Ga's by 9% and Zn's by 4%. No value here is corrected for that. In five defects' cells with the usual potentials, a cutoff of 600 eV or four k-points moved an element's in r²SCAN by under 1% on average. No larger cell was tried, and no second code has repeated a film.", "lab_check": "Against seven measured couplings of Zn, Ga and O in crystalline oxides and hydroxides, r²SCAN's median miss was 20%, which misses our bar of 15%, LAK's 20% and HSE06's 18%. r²SCAN's were 20 to 26% too small at three Ga, 43% at the one Zn, and up to 17% too large at three O. With semicore potentials, which we tried afterwards, its median miss was 18%. We found none at In or H, or in a film.", "series": "Quadrupole couplings: oxygen vacancies in amorphous In–Ga oxide (In:Ga = 2:1)", "cell": {"name": "cell 2, site 101", "atoms_with_no_defect": "In48 Ga24 O108", "side_Å": 13.15, "film's_density_g/cm³": 6.44}, "charge": "+2", "metals_about_the_vacant_site_in_the_perfect_film": "In2Ga2", "atoms_within_4_Å_of_the_defect_or_described_below,_by_their_numbers_in_this_cell,_xyz_in_Å": "the vacant site: 0.00 0.00 0.00; Ga 56: -0.83 1.09 -1.76; O 136: 0.85 0.47 -2.02; O 146: -2.08 -0.27 -1.50; O 174: 1.60 1.95 0.73; In 44: 2.02 -1.13 -1.25; In 40: -0.43 2.27 1.37; Ga 69: -0.99 -1.10 2.27; O 135: -0.70 2.56 -0.69; O 111: -1.29 0.74 2.40; O 108: -1.64 -2.20 1.04; O 144: 0.40 -2.34 -1.82; O 151: 0.74 -0.91 2.83; O 91: 3.03 -0.77 0.58; O 162: 1.16 -3.01 0.74; Ga 64: 3.03 0.96 1.28; Ga 53: -0.41 -3.40 -0.26; In 41: -3.23 -1.53 -0.30; In 18: -1.30 -1.71 -2.94; In 29: 1.79 3.40 -0.83; O 78: -2.01 -3.13 -1.36", "nuclei": [{"nucleus": "¹⁷O of atom 136", "is": "the most changed O within 4 Å", "neighbours_(and_how_many_O_each_metal_has)": "Ga at 1.81 Å (4 O), In at 2.13 Å (5 O), In at 2.15 Å (7 O)", "from_the_defect_Å": 2.25, "in_the_perfect_film": "Ga at 1.84 Å (5 O), In at 2.06 Å (7 O), In at 2.13 Å (6 O)", "moved_from_there_Å": 0.42, "in_the_perfect_film_in_r²SCAN": {"C_Q_MHz": 3.72, "η": 0.76}, "C_Q_MHz": {"r²SCAN": 5.49, "LAK": 5.16, "HSE06": 5.71}, "η": {"r²SCAN": 0.37, "LAK": 0.36, "HSE06": 0.37}}, {"nucleus": "⁷¹Ga of atom 69", "is": "the most changed metal within 4 Å", "neighbours": "O at 1.77, 1.83, 1.87 and 1.91 Å; nearest metal In at 2.65 Å", "from_the_defect_Å": 2.71, "in_the_perfect_film": "O at 1.82, 1.83, 1.84 and 1.90 Å; nearest metal In at 2.85 Å", "moved_from_there_Å": 0.88, "in_the_perfect_film_in_r²SCAN": {"C_Q_MHz": 16.6, "η": 0.83}, "C_Q_MHz": {"r²SCAN": -26.6, "LAK": -26.8, "HSE06": -27.9}, "η": {"r²SCAN": 0.47, "LAK": 0.47, "HSE06": 0.47}}], "other_atoms_within_4_Å": {"columns": "the atom (and its neighbours), its distance from the defect in Å, C_Q in MHz in the perfect film in r²SCAN, the same here in r²SCAN, LAK and HSE06, and η here in r²SCAN", "rows": ["Ga 56 (4 O, was 5 O) 2.23 9.7 17.6 17.5 18.2 0.25", "O 146 (In2Ga, was In2Ga2) 2.58 -2.52 4.17 3.93 4.35 0.95", "O 174 (In2Ga) 2.62 5.84 5.72 5.31 6.00 0.48", "In 44 (5 O, was 6 O) 2.63 -234 211 207 221 0.50", "In 40 (5 O, was 6 O) 2.69 -193 -187 -185 -199 0.68", "O 135 (In3Ga) 2.75 1.62 2.40 2.26 2.49 0.89", "O 111 (In2Ga) 2.82 2.22 3.56 3.38 3.67 0.92", "O 108 (In2Ga2) 2.93 -2.54 -2.99 -2.83 -3.05 0.28", "O 144 (In3Ga) 2.99 1.27 1.51 1.48 1.51 0.75", "O 151 (In2Ga) 3.06 4.45 4.42 4.02 4.71 0.34", "O 91 (In2Ga) 3.19 4.37 3.85 3.65 4.00 0.18", "O 162 (InGa2) 3.31 3.92 4.08 3.88 4.23 0.50", "Ga 64 (4 O) 3.43 13.9 13.5 13.5 13.9 0.56", "Ga 53 (6 O) 3.44 17.1 18.5 18.8 19.0 0.85", "In 41 (6 O) 3.59 -192 -160 -159 -168 0.62", "In 18 (6 O) 3.64 -216 -210 -209 -222 0.58", "In 29 (6 O) 3.93 -177 194 192 203 0.78", "O 78 (In3Ga) 3.95 -2.40 -2.65 -2.55 -2.75 0.22"]}, "run_times": ["r²SCAN ground state, with core levels and field gradients, in VASP, 2 runs (179 to 180 atoms): 674 to 943 s each on 16 vCPUs (AMD EPYC).", "LAK ground state, with core levels and field gradients, in VASP (179 atoms): 1,097 s on 16 vCPUs (AMD EPYC).", "HSE06 ground state, with core levels and field gradients, in VASP (179 atoms): 3,426 s on 16 vCPUs (AMD EPYC)."]}